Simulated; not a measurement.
{"formula": "TaNiP2", "space_group": "Pnma", "property": "relaxed structure and formation energy", "method": {"name": "r²SCAN", "program": "dft", "known_error": "On compounds other than oxides and halides in our tests, it missed measured formation enthalpies by 0.06 eV per atom and volumes by 1.6% on average. Its competing phases and elements may have used one too. Put on one zero, their energies agreed within 0.13 meV per atom in nine of ten, but about one magnetic run in fifty ended in another state."}, "notes": ["A learned potential took the relaxation's first steps, and DFT finished it. No distortion of lower symmetry was looked for, except any that an order of spins or orbitals brings, so the crystal may be unstable against one.", "The values with spin–orbit coupling rest on a further run, with no atom moved. All the others leave it out.", "The hull is built from a list of measured and predicted phases of these elements, in the same method. Most of those were relaxed by a learned potential and then loosely by DFT, which in a few left the potential's cell as it was.", "In our tests the cohesive energies of 22 transition metals missed by 0.4 eV per atom on average, and a compound carries its elements' errors in proportion.", "The states at the Fermi level are averaged over about 0.1 eV.", "A label such as P1 counts that element's sites, in the structure's order.", "The formation energy is relative to bcc Ta, ferromagnetic fcc Ni and black P (measured enthalpies start from red P or else from white P, which lies higher).", "Our list of phases has no other structure of this formula, so none was compared."], "values": {"formation_energy_eV_per_atom": -0.75, "energy_above_hull_meV_per_atom": 8, "cohesive_energy_eV_per_atom": 5.59, "band_gap_eV": 0.0, "states_at_fermi_level_per_eV_per_atom": 0.26, "unenhanced_sommerfeld_coefficient_mJ_per_K2_per_mol_of_atoms": 0.62, "density_g_per_cm3": 9.18, "volume_Å3_per_atom": 13.64, "magnetic_order": "none", "formation_energy_with_spin_orbit_eV_per_atom": -0.745, "band_gap_with_spin_orbit_eV": 0.0, "states_at_fermi_level_with_spin_orbit_per_eV_per_atom": 0.26, "dimensions_of_bonding": 3, "is_polar": false, "nearest_neighbours_Å": {"Ni–P": 2.26, "Ta–P": 2.51}, "neighbours": {"Ta": "7 P at 2.51 to 2.68 Å, 3 Ni (1 at 2.85, 1 at 2.92 and 1 at 2.96 Å) and 4 Ta (2 at 3.32 and 2 at 3.33 Å)", "Ni": "5 P (2 at 2.26, 1 at 2.31 and 2 at 2.35 Å), 2 Ni at 2.68 Å and 3 Ta (1 at 2.85, 1 at 2.92 and 1 at 2.96 Å)", "P1": "2 Ni at 2.26 Å (95° apart) and 4 Ta (2 at 2.51 and 2 at 2.52 Å)", "P2": "3 Ni (1 at 2.31 and 2 at 2.35 Å) and 3 Ta (2 at 2.59 and 1 at 2.68 Å)"}, "lowest_mixture_of_other_formulas": [{"formula": "TaP", "space_group": "I4_1md", "share_of_atoms": 0.5, "formation_energy_eV_per_atom": -1.028, "structure_is_from": "the Materials Project"}, {"formula": "Ni5P4", "space_group": "P6_3mc", "share_of_atoms": 0.375, "formation_energy_eV_per_atom": -0.504, "structure_is_from": "the Materials Project"}, {"formula": "NiP2", "space_group": "Pnnm", "share_of_atoms": 0.125, "formation_energy_eV_per_atom": -0.436, "structure_is_by_analogy": true}], "energy_above_that_mixture_meV_per_atom": 8}, "structure": {"cell": {"a": 5.401, "b": 3.327, "c": 12.148}, "sites": [["Ta", "4c", 0.0136, 0.25, 0.1702], ["Ni", "4c", 0.0207, 0.25, 0.414], ["P", "4c", 0.1397, 0.25, 0.6904], ["P", "4c", 0.1934, 0.25, 0.9642]], "relaxed_in": "r²SCAN", "before_relaxation": {"source": "a calculated one from the Materials Project", "space_group": "Pnma", "cell": {"a": 5.408, "b": 3.322, "c": 12.154}, "sites": [["Ta", "4c", 0.0152, 0.25, 0.1701], ["Ni", "4c", 0.0229, 0.25, 0.414], ["P", "4c", 0.1386, 0.25, 0.6905], ["P", "4c", 0.193, 0.25, 0.9643]]}}, "notes_on_the_results": {"notes": ["The NiP₂ in the mixture lies 20 meV per atom below a measured form, which is in space group C2/c (COD 1526196).", "The relaxed crystal is itself among the listed phases, one from the Materials Project, and the Materials Project or the COD lists a sample in its space group.", "No lower state came from starting with parallel spins.", "It has no gap, as the valence and conduction bands overlap, by at least 0.69 eV.", "With spin–orbit coupling it has no gap, as the valence and conduction bands overlap by at least 0.67 eV. Without it there is none, as they overlap by at least 0.69 eV. The two overlaps come from different k-points, so a change in them needn't all be the coupling's."]}, "run_times": {"relaxation_and_ground_state": ["r²SCAN single point, 2 runs (16 atoms): 9 s (160 k-points, light settings) and 12 s (48 k-points, spin-polarised) on 4 vCPUs (AMD EPYC).", "r²SCAN single point, 3 runs (16 atoms): from 9 s (160 k-points, spin-polarised, light settings) to 11 s (396 k-points) on 16 vCPUs, summing to 31 s.", "r²SCAN relaxation (16 atoms, 180 k-points, 6 steps): 16 s on 16 vCPUs (AMD EPYC).", "r²SCAN single point with band energies, 3 runs (16 atoms, 216 k-points): from 7 s (bands at 24 k-points) to 27 s (bands at 589 k-points) on 16 vCPUs (AMD EPYC), summing to 52 s.", "r²SCAN single point with band energies (16 atoms, 216 k-points, bands at 15 k-points): 23 s on 4 vCPUs (AMD EPYC).", "r²SCAN single point with density of states (16 atoms, 108 k-points, 864-point k-mesh for the density of states): 10 s on 16 vCPUs (AMD EPYC).", "r²SCAN+SOC single point with density of states (16 atoms, 108 k-points, 864-point k-mesh for the density of states): 43 s on 16 vCPUs (AMD EPYC).", "r²SCAN+SOC single point with band energies (16 atoms, 108 k-points, bands at 14 k-points): 18 s on 16 vCPUs (AMD EPYC).", "Together these used 48 vCPU-minutes."]}}